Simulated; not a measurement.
{"material": "amorphous Hf₀.₈Mg₀.₂O₁.₈ on 4H-SiC", "family": "amorphous insulators on GaN and silicon carbide", "design": {"channel": "4H-SiC", "host": "Hf", "guest": "Mg", "share": 0.2, "nitrogen": 0}, "what": "one periodic stack of amorphous Hf₀.₈Mg₀.₂O₁.₈ and 4H-SiC(0001), with two interfaces", "formula": "Hf28Mg7C120H24O75Si120", "method": "Quenched from the melt with the learned potential PET-MAD, and partly relaxed in r²SCAN with the channel's inner planes held. The barriers use this stack's line-up, HSE06 edges for the channel, and dielectric-dependent PBE0 edges for the vibrating glass. The channel is two mirrored halves, whose backs are capped with hydrogen and face each other across a gap.", "check_against_measurements": {"summary": "Barriers for holes were compared with 18 photoemission values from three groups, mostly of simple oxides on GaN. A change of insulator within one group's values was 0.63 eV off, against 1.03 eV for predicting no change, but among the metal oxides alone it was hardly better than predicting no change. Barriers for electrons failed the same check (1.6 eV off, no better than no change), and oxynitrides, the interface's own dipole and the other properties are unchecked.", "properties": {"barrier for holes": {"bar": "missed, with an error in a change of 0.63 eV, where 0.5 was allowed and predicting no change gives 1.03", "least_change_taken_as_resolved": "0.65 eV"}}, "failed": {"barrier for electrons": "an error in a change of 1.63 eV, against a bar of 0.50 and 1.60 for predicting no change"}}, "known_limit": "Against 12 measured cases on GaN and SiC, ten of this method's conduction edges were within about 0.8 eV, as often high as low. MgO's was about 3 eV too low, and that of an oxide of Al and Ti 1.5 eV too high. So a change in the barrier for electrons between insulators was no better than predicting none.", "caveats": ["By our own rule, a cell is partly crystallised if its cations' strongest Bragg peak is over half a perfect crystal's. Glassy ones have 0.15 to 0.4 of it, and some lie between.", "The hybrid's gaps of these glasses can miss those of real films by about 2 eV either way. Silica's is 9.9 eV against a measured 8.9 (Afanas'ev and Stesmans, 2000), and MgO's barriers on GaN are 2.3 eV for holes and 0.1 for electrons, against a measured 1.2 and 2.8 (Supardan and colleagues, 2019)."], "against_photoemission": "This very pair wasn't compared. In the check's HfO₂ on 4H-SiC, the insulator's conduction edge over the channel's valence edge is 0.23 eV above one group's measured value, and the barrier for holes is 0.57 eV above one group's measured value. This design may miss by another amount.", "quench_ps": 13.8, "partly_crystallised": false, "strongest_bragg_peak_of_the_cations": 0.345, "barriers_ev": {"electrons": 0.764, "holes": 2.287}, "r2scan_gap_at_one_k_point_ev": 2.692, "largest_force_left_ev_angstrom": 0.126, "structure_from_learned_potential": {"lattice_angstrom": [[9.228, 5.328, 0.0], [-9.228, 5.328, 0.0], [0.0, 0.0, 44.108]], "sites_fractional": [["Si", 0.0006, 0.5058, 0.6213], ["Si", 0.1669, 0.8404, 0.6196], ["Si", 0.0025, 0.0073, 0.6202], ["Si", 0.164, 0.3347, 0.6219], ["Si", 0.3323, 0.67, 0.6217], ["Si", 0.3337, 0.1708, 0.6221], ["Si", 0.4976, 0.5085, 0.6237], ["Si", 0.6741, 0.837, 0.6216], ["Si", 0.5003, 0.004, 0.6209], ["Si", 0.6671, 0.3369, 0.6205], ["Si", 0.8349, 0.6693, 0.6205], ["Si", 0.8291, 0.1664, 0.6222], ["C", 0.1672, 0.6712, 0.6069], ["C", 0.3348, 0.0054, 0.6067], ["C", 0.1691, 0.1717, 0.607], ["C", 0.3305, 0.5026, 0.6078], ["C", 0.5026, 0.8356, 0.6085], ["C", 0.4996, 0.3395, 0.6085], ["C", 0.6671, 0.6681, 0.6074], ["C", 0.835, 0.0042, 0.6065], ["C", 0.6657, 0.1696, 0.6066], ["C", 0.8341, 0.5029, 0.6069], ["C", 0.9991, 0.8378, 0.6065], ["C", 0.9979, 0.3361, 0.608], ["Si", 0.1668, 0.667, 0.5641], ["Si", 0.3338, 0.0013, 0.5641], ["Si", 0.1673, 0.1677, 0.5642], ["Si", 0.3328, 0.5003, 0.5647], ["Si", 0.5005, 0.8335, 0.5647], ["Si", 0.4996, 0.3346, 0.5649], ["Si", 0.6663, 0.6665, 0.5645], ["Si", 0.8335, 0.0007, 0.5641], ["Si", 0.6666, 0.1671, 0.5641], ["Si", 0.8334, 0.5002, 0.564], ["Si", 0.9995, 0.8341, 0.5639], ["Si", 0.9995, 0.3337, 0.5647], ["C", 0.1667, 0.5, 0.5501], ["C", 0.3333, 0.8333, 0.5501], ["C", 0.1667, 1.0, 0.5501], ["C", 0.3333, 0.3333, 0.5501], ["C", 0.5, 0.6667, 0.5501], ["C", 0.5, 0.1667, 0.5501], ["C", 0.6667, 0.5, 0.5501], ["C", 0.8333, 0.8333, 0.5501], ["C", 0.6667, 1.0, 0.5501], ["C", 0.8333, 0.3333, 0.5501], ["C", 0.0, 0.6667, 0.5501], ["C", 0.0, 0.1667, 0.5501], ["Si", 0.1667, 0.5, 0.5071], ["Si", 0.3333, 0.8333, 0.5071], ["Si", 0.1667, 1.0, 0.5071], ["Si", 0.3333, 0.3333, 0.5071], ["Si", 0.5, 0.6667, 0.5071], ["Si", 0.5, 0.1667, 0.5071], ["Si", 0.6667, 0.5, 0.5071], ["Si", 0.8333, 0.8333, 0.5071], ["Si", 0.6667, 1.0, 0.5071], ["Si", 0.8333, 0.3333, 0.5071], ["Si", 0.0, 0.6667, 0.5071], ["Si", 0.0, 0.1667, 0.5071], ["C", 0.1667, 0.6667, 0.4928], ["C", 0.3333, 0.0, 0.4928], ["C", 0.1667, 0.1667, 0.4928], ["C", 0.3333, 0.5, 0.4928], ["C", 0.5, 0.8333, 0.4928], ["C", 0.5, 0.3333, 0.4928], ["C", 0.6667, 0.6667, 0.4928], ["C", 0.8333, 0.0, 0.4928], ["C", 0.6667, 0.1667, 0.4928], ["C", 0.8333, 0.5, 0.4928], ["C", 0.0, 0.8333, 0.4928], ["C", 0.0, 0.3333, 0.4928], ["Si", 0.1667, 0.6667, 0.45], ["Si", 0.3333, 0.0, 0.45], ["Si", 0.1667, 0.1667, 0.45], ["Si", 0.3333, 0.5, 0.45], ["Si", 0.5, 0.8333, 0.45], ["Si", 0.5, 0.3333, 0.45], ["Si", 0.6667, 0.6667, 0.45], ["Si", 0.8333, 0.0, 0.45], ["Si", 0.6667, 0.1667, 0.45], ["Si", 0.8333, 0.5, 0.45], ["Si", 0.0, 0.8333, 0.45], ["Si", 0.0, 0.3333, 0.45], ["C", 1.0, 0.5, 0.4359], ["C", 0.1667, 0.8333, 0.4359], ["C", 0.0, 0.0, 0.4359], ["C", 0.1667, 0.3333, 0.4359], ["C", 0.3333, 0.6667, 0.4359], ["C", 0.3333, 0.1667, 0.4359], ["C", 0.5, 0.5, 0.4359], ["C", 0.6667, 0.8333, 0.4359], ["C", 0.5, 1.0, 0.4359], ["C", 0.6667, 0.3333, 0.4359], ["C", 0.8333, 0.6667, 0.4359], ["C", 0.8333, 0.1667, 0.4359], ["Si", 1.0, 0.5, 0.393], ["Si", 0.1667, 0.8333, 0.393], ["Si", 0.0, 0.0, 0.393], ["Si", 0.1667, 0.3333, 0.393], ["Si", 0.3333, 0.6667, 0.393], ["Si", 0.3333, 0.1667, 0.393], ["Si", 0.5, 0.5, 0.393], ["Si", 0.6667, 0.8333, 0.393], ["Si", 0.5, 1.0, 0.393], ["Si", 0.6667, 0.3333, 0.393], ["Si", 0.8333, 0.6667, 0.393], ["Si", 0.8333, 0.1667, 0.393], ["C", 0.1667, 0.6667, 0.3787], ["C", 0.3333, 0.0, 0.3787], ["C", 0.1667, 0.1667, 0.3787], ["C", 0.3333, 0.5, 0.3787], ["C", 0.5, 0.8333, 0.3787], ["C", 0.5, 0.3333, 0.3787], ["C", 0.6667, 0.6667, 0.3787], ["C", 0.8333, 0.0, 0.3787], ["C", 0.6667, 0.1667, 0.3787], ["C", 0.8333, 0.5, 0.3787], ["C", 0.0, 0.8333, 0.3787], ["C", 0.0, 0.3333, 0.3787], ["H", 0.1667, 0.6667, 0.3544], ["H", 0.3333, 0.0, 0.3544], ["H", 0.1667, 0.1667, 0.3544], ["H", 0.3333, 0.5, 0.3544], ["H", 0.5, 0.8333, 0.3544], ["H", 0.5, 0.3333, 0.3544], ["H", 0.6667, 0.6667, 0.3544], ["H", 0.8333, 0.0, 0.3544], ["H", 0.6667, 0.1667, 0.3544], ["H", 0.8333, 0.5, 0.3544], ["H", 0.0, 0.8333, 0.3544], ["H", 0.0, 0.3333, 0.3544], ["Si", 0.9949, 0.4996, 0.0022], ["Si", 0.1603, 0.8315, 0.0001], ["Si", 0.9979, 0.0028, 0.9987], ["Si", 0.1609, 0.3338, 0.9999], ["Si", 0.3284, 0.6667, 0.0002], ["Si", 0.3299, 0.1641, 0.0005], ["Si", 0.4943, 0.4984, 0.9989], ["Si", 0.6645, 0.832, 0.9991], ["Si", 0.4953, 0.9957, 0.9998], ["Si", 0.6636, 0.3337, 0.0005], ["Si", 0.8317, 0.6641, 0.9981], ["Si", 0.8277, 0.1667, 0.999], ["C", 0.1637, 0.6667, 0.0147], ["C", 0.3295, 0.9971, 0.0137], ["C", 0.1649, 0.1687, 0.0141], ["C", 0.329, 0.5003, 0.0137], ["C", 0.4969, 0.8308, 0.0141], ["C", 0.4967, 0.333, 0.014], ["C", 0.6642, 0.6645, 0.0125], ["C", 0.8295, 0.0003, 0.0133], ["C", 0.6608, 0.1645, 0.0139], ["C", 0.829, 0.4995, 0.0149], ["C", 0.9952, 0.8329, 0.0137], ["C", 0.9953, 0.3318, 0.0143], ["Si", 0.1665, 0.6669, 0.0574], ["Si", 0.3327, 0.9995, 0.0569], ["Si", 0.1663, 0.1671, 0.0569], ["Si", 0.3327, 0.5001, 0.0569], ["Si", 0.4997, 0.8329, 0.057], ["Si", 0.4995, 0.3335, 0.0569], ["Si", 0.6666, 0.6663, 0.0563], ["Si", 0.8326, 1.0, 0.0564], ["Si", 0.6657, 0.1661, 0.0569], ["Si", 0.8324, 0.5003, 0.0574], ["Si", 0.9988, 0.8332, 0.0566], ["Si", 0.9992, 0.3325, 0.0572], ["C", 0.1667, 0.5, 0.0712], ["C", 0.3333, 0.8333, 0.0712], ["C", 0.1667, 1.0, 0.0712], ["C", 0.3333, 0.3333, 0.0712], ["C", 0.5, 0.6667, 0.0712], ["C", 0.5, 0.1667, 0.0712], ["C", 0.6667, 0.5, 0.0712], ["C", 0.8333, 0.8333, 0.0712], ["C", 0.6667, 1.0, 0.0712], ["C", 0.8333, 0.3333, 0.0712], ["C", 0.0, 0.6667, 0.0712], ["C", 0.0, 0.1667, 0.0712], ["Si", 0.1667, 0.5, 0.1142], ["Si", 0.3333, 0.8333, 0.1142], ["Si", 0.1667, 1.0, 0.1142], ["Si", 0.3333, 0.3333, 0.1142], ["Si", 0.5, 0.6667, 0.1142], ["Si", 0.5, 0.1667, 0.1142], ["Si", 0.6667, 0.5, 0.1142], ["Si", 0.8333, 0.8333, 0.1142], ["Si", 0.6667, 1.0, 0.1142], ["Si", 0.8333, 0.3333, 0.1142], ["Si", 0.0, 0.6667, 0.1142], ["Si", 0.0, 0.1667, 0.1142], ["C", 0.1667, 0.6667, 0.1285], ["C", 0.3333, 0.0, 0.1285], ["C", 0.1667, 0.1667, 0.1285], ["C", 0.3333, 0.5, 0.1285], ["C", 0.5, 0.8333, 0.1285], ["C", 0.5, 0.3333, 0.1285], ["C", 0.6667, 0.6667, 0.1285], ["C", 0.8333, 0.0, 0.1285], ["C", 0.6667, 0.1667, 0.1285], ["C", 0.8333, 0.5, 0.1285], ["C", 0.0, 0.8333, 0.1285], ["C", 0.0, 0.3333, 0.1285], ["Si", 0.1667, 0.6667, 0.1713], ["Si", 0.3333, 0.0, 0.1713], ["Si", 0.1667, 0.1667, 0.1713], ["Si", 0.3333, 0.5, 0.1713], ["Si", 0.5, 0.8333, 0.1713], ["Si", 0.5, 0.3333, 0.1713], ["Si", 0.6667, 0.6667, 0.1713], ["Si", 0.8333, 0.0, 0.1713], ["Si", 0.6667, 0.1667, 0.1713], ["Si", 0.8333, 0.5, 0.1713], ["Si", 0.0, 0.8333, 0.1713], ["Si", 0.0, 0.3333, 0.1713], ["C", 1.0, 0.5, 0.1854], ["C", 0.1667, 0.8333, 0.1854], ["C", 0.0, 0.0, 0.1854], ["C", 0.1667, 0.3333, 0.1854], ["C", 0.3333, 0.6667, 0.1854], ["C", 0.3333, 0.1667, 0.1854], ["C", 0.5, 0.5, 0.1854], ["C", 0.6667, 0.8333, 0.1854], ["C", 0.5, 1.0, 0.1854], ["C", 0.6667, 0.3333, 0.1854], ["C", 0.8333, 0.6667, 0.1854], ["C", 0.8333, 0.1667, 0.1854], ["Si", 1.0, 0.5, 0.2283], ["Si", 0.1667, 0.8333, 0.2283], ["Si", 0.0, 0.0, 0.2283], ["Si", 0.1667, 0.3333, 0.2283], ["Si", 0.3333, 0.6667, 0.2283], ["Si", 0.3333, 0.1667, 0.2283], ["Si", 0.5, 0.5, 0.2283], ["Si", 0.6667, 0.8333, 0.2283], ["Si", 0.5, 1.0, 0.2283], ["Si", 0.6667, 0.3333, 0.2283], ["Si", 0.8333, 0.6667, 0.2283], ["Si", 0.8333, 0.1667, 0.2283], ["C", 0.1667, 0.6667, 0.2426], ["C", 0.3333, 0.0, 0.2426], ["C", 0.1667, 0.1667, 0.2426], ["C", 0.3333, 0.5, 0.2426], ["C", 0.5, 0.8333, 0.2426], ["C", 0.5, 0.3333, 0.2426], ["C", 0.6667, 0.6667, 0.2426], ["C", 0.8333, 0.0, 0.2426], ["C", 0.6667, 0.1667, 0.2426], ["C", 0.8333, 0.5, 0.2426], ["C", 0.0, 0.8333, 0.2426], ["C", 0.0, 0.3333, 0.2426], ["H", 0.1667, 0.6667, 0.2669], ["H", 0.3333, 0.0, 0.2669], ["H", 0.1667, 0.1667, 0.2669], ["H", 0.3333, 0.5, 0.2669], ["H", 0.5, 0.8333, 0.2669], ["H", 0.5, 0.3333, 0.2669], ["H", 0.6667, 0.6667, 0.2669], ["H", 0.8333, 0.0, 0.2669], ["H", 0.6667, 0.1667, 0.2669], ["H", 0.8333, 0.5, 0.2669], ["H", 0.0, 0.8333, 0.2669], ["H", 0.0, 0.3333, 0.2669], ["Mg", 0.5789, 0.5698, 0.8976], ["O", 0.399, 0.2211, 0.8209], ["O", 0.6687, 0.339, 0.658], ["O", 0.8433, 0.6701, 0.658], ["Hf", 0.8974, 0.7444, 0.8746], ["O", 0.487, 0.5327, 0.66], ["O", 0.9716, 0.4174, 0.7646], ["O", 0.8114, 0.8745, 0.8187], ["Hf", 0.1505, 0.6694, 0.9341], ["Hf", 0.7957, 0.5, 0.6923], ["Hf", 0.6099, 0.3821, 0.8159], ["O", 0.8369, 0.7876, 0.7657], ["O", 0.9412, 0.1402, 0.7801], ["Hf", 0.5038, 0.8211, 0.9344], ["Hf", 0.3984, 0.6019, 0.7871], ["O", 0.6923, 0.2851, 0.8401], ["O", 0.5945, 0.3668, 0.7098], ["O", 0.0467, 0.7551, 0.9076], ["Mg", 0.6482, 0.9697, 0.6847], ["O", 0.5921, 0.9817, 0.9004], ["O", 0.3078, 0.7039, 0.7669], ["O", 0.6508, 0.8253, 0.9619], ["O", 0.4726, 0.6796, 0.9014], ["O", 0.9653, 0.9362, 0.895], ["Hf", 0.1051, 0.6098, 0.7493], ["O", 0.0067, 0.4876, 0.9127], ["O", 0.0693, 0.8463, 0.8435], ["O", 0.4702, 0.5554, 0.7425], ["O", 0.321, 0.0758, 0.869], ["O", 0.4977, 0.9855, 0.9622], ["O", 0.472, 0.4846, 0.9619], ["O", 0.7652, 0.5724, 0.9005], ["Hf", 0.351, 0.2727, 0.8668], ["O", 0.9963, 0.6388, 0.7119], ["O", 0.3648, 0.9879, 0.7782], ["O", 0.5914, 0.3398, 0.7725], ["O", 0.8194, 0.158, 0.6588], ["O", 0.1941, 0.5534, 0.7111], ["O", 0.4486, 0.6816, 0.8318], ["Hf", 0.4784, 0.9182, 0.7495], ["Mg", 0.9787, 0.3294, 0.6801], ["Hf", 0.7518, 0.022, 0.8058], ["Hf", 0.4532, 0.3456, 0.743], ["O", 0.8388, 0.3441, 0.7091], ["O", 0.333, 0.1686, 0.6598], ["O", 0.8232, 0.1806, 0.9622], ["Mg", 0.6445, 0.1558, 0.9416], ["O", 0.3312, 0.1642, 0.9631], ["O", 0.7785, 0.9288, 0.7145], ["O", 0.3208, 0.6705, 0.6596], ["Mg", 0.9882, 0.3071, 0.9361], ["O", 0.4581, 0.3633, 0.9062], ["O", 0.8768, 0.1463, 0.8422], ["Hf", 0.8675, 0.2325, 0.7433], ["O", 0.1489, 0.82, 0.9628], ["O", 0.501, 0.7784, 0.7144], ["O", 0.2539, 0.1999, 0.7608], ["Hf", 0.9449, 0.7896, 0.8009], ["O", 0.5872, 0.827, 0.7765], ["Hf", 0.1375, 0.2082, 0.7961], ["Hf", 0.7279, 0.1678, 0.8714], ["O", 0.7097, 0.7496, 0.8732], ["O", 0.012, 0.0158, 0.6578], ["O", 0.2267, 0.4171, 0.7924], ["O", 0.6062, 0.9845, 0.8406], ["O", 0.6837, 0.0928, 0.7687], ["O", 0.1879, 0.2474, 0.8998], ["Hf", 0.4587, 0.8177, 0.8667], ["O", 0.3223, 0.6773, 0.9616], ["O", 0.5581, 0.5503, 0.7952], ["O", 0.1508, 0.322, 0.6592], ["O", 0.0729, 0.7573, 0.7714], ["O", 0.3494, 0.1339, 0.7185], ["Hf", 0.6374, 0.6771, 0.8323], ["O", 0.0021, 0.5156, 0.6592], ["O", 0.1585, 0.3384, 0.9618], ["O", 0.8985, 0.192, 0.8992], ["Hf", 0.0031, 0.1194, 0.876], ["O", 0.7007, 0.846, 0.6585], ["Hf", 0.1591, 0.176, 0.6924], ["O", 0.6707, 0.3369, 0.9631], ["Hf", 0.817, 0.472, 0.9306], ["O", 0.5048, 0.013, 0.6581], ["O", 0.159, 0.2055, 0.8421], ["O", 0.0047, 0.0098, 0.9625], ["Hf", 0.177, 0.7126, 0.6857], ["O", 0.061, 0.9673, 0.7135], ["Hf", 0.3174, 0.3103, 0.9396], ["Mg", 0.9895, 0.8531, 0.9402], ["O", 0.3209, 0.3614, 0.7073], ["O", 0.573, 0.0633, 0.7146], ["Hf", 0.3857, 0.5693, 0.6958], ["O", 0.2678, 0.8478, 0.7231], ["O", 0.8417, 0.6565, 0.9607], ["O", 0.3124, 0.846, 0.845], ["O", 0.7453, 0.6588, 0.7102], ["Hf", 0.6716, 0.7523, 0.7414], ["Hf", 0.2884, 0.9983, 0.8223], ["Hf", 0.87, 0.8496, 0.6868], ["O", 0.8035, 0.6191, 0.829], ["Hf", 0.1996, 0.9777, 0.7484], ["O", 0.711, 0.2843, 0.907], ["Hf", 0.504, 0.1693, 0.6873], ["Mg", 0.2149, 0.8773, 0.8817], ["O", 0.0109, 0.2168, 0.7135], ["O", 0.5277, 0.4655, 0.8519], ["O", 0.3151, 0.7945, 0.9055], ["O", 0.1239, 0.9963, 0.7949], ["O", 0.9947, 0.5042, 0.9651], ["O", 0.1661, 0.844, 0.6564]]}, "structure_after_r2scan": {"lattice_angstrom": [[9.228, 5.328, 0.0], [-9.228, 5.328, 0.0], [0.0, 0.0, 44.108]], "sites_fractional": [["Si", 0.0024, 0.5039, 0.6214], ["Si", 0.1683, 0.838, 0.62], ["Si", 0.0048, 0.0059, 0.6203], ["Si", 0.1671, 0.3338, 0.622], ["Si", 0.3351, 0.6685, 0.6218], ["Si", 0.337, 0.1691, 0.623], ["Si", 0.5, 0.5061, 0.6236], ["Si", 0.6767, 0.8355, 0.622], ["Si", 0.5025, 0.003, 0.6217], ["Si", 0.6691, 0.3357, 0.6208], ["Si", 0.8367, 0.668, 0.6207], ["Si", 0.8312, 0.1647, 0.6223], ["C", 0.1693, 0.6698, 0.6071], ["C", 0.3364, 0.0035, 0.6073], ["C", 0.1718, 0.1705, 0.6075], ["C", 0.333, 0.5014, 0.6078], ["C", 0.5051, 0.835, 0.6089], ["C", 0.5016, 0.3378, 0.6087], ["C", 0.6689, 0.6669, 0.6076], ["C", 0.837, 0.0028, 0.6067], ["C", 0.6675, 0.1684, 0.6069], ["C", 0.8358, 0.5017, 0.607], ["C", 0.0011, 0.8365, 0.6067], ["C", 0.0002, 0.3345, 0.6082], ["Si", 0.1671, 0.6668, 0.5643], ["Si", 0.3342, 0.0011, 0.5644], ["Si", 0.168, 0.1675, 0.5644], ["Si", 0.3331, 0.5, 0.5647], ["Si", 0.5011, 0.8336, 0.5649], ["Si", 0.4998, 0.3341, 0.565], ["Si", 0.6667, 0.6664, 0.5646], ["Si", 0.8338, 0.0004, 0.5642], ["Si", 0.6667, 0.1668, 0.5643], ["Si", 0.8336, 0.5, 0.5641], ["Si", 0.9998, 0.8338, 0.564], ["Si", 0.9998, 0.3334, 0.5648], ["C", 0.1667, 0.5, 0.5501], ["C", 0.3333, 0.8333, 0.5501], ["C", 0.1667, 1.0, 0.5501], ["C", 0.3333, 0.3333, 0.5501], ["C", 0.5, 0.6667, 0.5501], ["C", 0.5, 0.1667, 0.5501], ["C", 0.6667, 0.5, 0.5501], ["C", 0.8333, 0.8333, 0.5501], ["C", 0.6667, 1.0, 0.5501], ["C", 0.8333, 0.3333, 0.5501], ["C", 0.0, 0.6667, 0.5501], ["C", 0.0, 0.1667, 0.5501], ["Si", 0.1667, 0.5, 0.5071], ["Si", 0.3333, 0.8333, 0.5071], ["Si", 0.1667, 1.0, 0.5071], ["Si", 0.3333, 0.3333, 0.5071], ["Si", 0.5, 0.6667, 0.5071], ["Si", 0.5, 0.1667, 0.5071], ["Si", 0.6667, 0.5, 0.5071], ["Si", 0.8333, 0.8333, 0.5071], ["Si", 0.6667, 1.0, 0.5071], ["Si", 0.8333, 0.3333, 0.5071], ["Si", 0.0, 0.6667, 0.5071], ["Si", 0.0, 0.1667, 0.5071], ["C", 0.1667, 0.6667, 0.4928], ["C", 0.3333, 0.0, 0.4928], ["C", 0.1667, 0.1667, 0.4928], ["C", 0.3333, 0.5, 0.4928], ["C", 0.5, 0.8333, 0.4928], ["C", 0.5, 0.3333, 0.4928], ["C", 0.6667, 0.6667, 0.4928], ["C", 0.8333, 0.0, 0.4928], ["C", 0.6667, 0.1667, 0.4928], ["C", 0.8333, 0.5, 0.4928], ["C", 0.0, 0.8333, 0.4928], ["C", 0.0, 0.3333, 0.4928], ["Si", 0.1667, 0.6667, 0.45], ["Si", 0.3333, 0.0, 0.45], ["Si", 0.1667, 0.1667, 0.45], ["Si", 0.3333, 0.5, 0.45], ["Si", 0.5, 0.8333, 0.45], ["Si", 0.5, 0.3333, 0.45], ["Si", 0.6667, 0.6667, 0.45], ["Si", 0.8333, 0.0, 0.45], ["Si", 0.6667, 0.1667, 0.45], ["Si", 0.8333, 0.5, 0.45], ["Si", 0.0, 0.8333, 0.45], ["Si", 0.0, 0.3333, 0.45], ["C", 1.0, 0.5, 0.4359], ["C", 0.1667, 0.8333, 0.4359], ["C", 0.0, 0.0, 0.4359], ["C", 0.1667, 0.3333, 0.4359], ["C", 0.3333, 0.6667, 0.4359], ["C", 0.3333, 0.1667, 0.4359], ["C", 0.5, 0.5, 0.4359], ["C", 0.6667, 0.8333, 0.4359], ["C", 0.5, 1.0, 0.4359], ["C", 0.6667, 0.3333, 0.4359], ["C", 0.8333, 0.6667, 0.4359], ["C", 0.8333, 0.1667, 0.4359], ["Si", 1.0, 0.5, 0.393], ["Si", 0.1667, 0.8333, 0.393], ["Si", 0.0, 0.0, 0.393], ["Si", 0.1667, 0.3333, 0.393], ["Si", 0.3333, 0.6667, 0.393], ["Si", 0.3333, 0.1667, 0.393], ["Si", 0.5, 0.5, 0.393], ["Si", 0.6667, 0.8333, 0.393], ["Si", 0.5, 1.0, 0.393], ["Si", 0.6667, 0.3333, 0.393], ["Si", 0.8333, 0.6667, 0.393], ["Si", 0.8333, 0.1667, 0.393], ["C", 0.1667, 0.6667, 0.3787], ["C", 0.3333, 0.0, 0.3787], ["C", 0.1667, 0.1667, 0.3787], ["C", 0.3333, 0.5, 0.3787], ["C", 0.5, 0.8333, 0.3787], ["C", 0.5, 0.3333, 0.3787], ["C", 0.6667, 0.6667, 0.3787], ["C", 0.8333, 0.0, 0.3787], ["C", 0.6667, 0.1667, 0.3787], ["C", 0.8333, 0.5, 0.3787], ["C", 0.0, 0.8333, 0.3787], ["C", 0.0, 0.3333, 0.3787], ["H", 0.1667, 0.6667, 0.3544], ["H", 0.3333, 0.0, 0.3544], ["H", 0.1667, 0.1667, 0.3544], ["H", 0.3333, 0.5, 0.3544], ["H", 0.5, 0.8333, 0.3544], ["H", 0.5, 0.3333, 0.3544], ["H", 0.6667, 0.6667, 0.3544], ["H", 0.8333, 0.0, 0.3544], ["H", 0.6667, 0.1667, 0.3544], ["H", 0.8333, 0.5, 0.3544], ["H", 0.0, 0.8333, 0.3544], ["H", 0.0, 0.3333, 0.3544], ["Si", 0.9961, 0.4978, 0.002], ["Si", 0.1616, 0.8295, 0.9998], ["Si", 0.9984, 0.9991, 0.9982], ["Si", 0.1631, 0.3312, 0.9995], ["Si", 0.3295, 0.6643, 0.0004], ["Si", 0.331, 0.1628, 0.0002], ["Si", 0.4958, 0.4966, 0.9992], ["Si", 0.6658, 0.83, 0.9994], ["Si", 0.4963, 0.9926, 0.9995], ["Si", 0.6646, 0.3313, 0.0003], ["Si", 0.8323, 0.6613, 0.9979], ["Si", 0.8296, 0.1648, 0.999], ["C", 0.1647, 0.6651, 0.0146], ["C", 0.3308, 0.9957, 0.0133], ["C", 0.1652, 0.1658, 0.0138], ["C", 0.33, 0.4982, 0.0136], ["C", 0.4979, 0.8288, 0.0141], ["C", 0.498, 0.3312, 0.0139], ["C", 0.6655, 0.6628, 0.0126], ["C", 0.8312, 0.9986, 0.0132], ["C", 0.662, 0.1625, 0.0137], ["C", 0.8298, 0.4971, 0.0148], ["C", 0.9963, 0.8305, 0.0135], ["C", 0.9975, 0.3305, 0.014], ["Si", 0.1665, 0.6666, 0.0573], ["Si", 0.3328, 0.9992, 0.0567], ["Si", 0.1662, 0.1665, 0.0567], ["Si", 0.3327, 0.4997, 0.0568], ["Si", 0.4997, 0.8325, 0.057], ["Si", 0.4997, 0.3331, 0.0568], ["Si", 0.6669, 0.6659, 0.0563], ["Si", 0.833, 0.9997, 0.0564], ["Si", 0.6656, 0.1656, 0.0567], ["Si", 0.8324, 0.4998, 0.0572], ["Si", 0.9989, 0.8326, 0.0564], ["Si", 0.9996, 0.3323, 0.057], ["C", 0.1667, 0.5, 0.0712], ["C", 0.3333, 0.8333, 0.0712], ["C", 0.1667, 1.0, 0.0712], ["C", 0.3333, 0.3333, 0.0712], ["C", 0.5, 0.6667, 0.0712], ["C", 0.5, 0.1667, 0.0712], ["C", 0.6667, 0.5, 0.0712], ["C", 0.8333, 0.8333, 0.0712], ["C", 0.6667, 1.0, 0.0712], ["C", 0.8333, 0.3333, 0.0712], ["C", 0.0, 0.6667, 0.0712], ["C", 0.0, 0.1667, 0.0712], ["Si", 0.1667, 0.5, 0.1142], ["Si", 0.3333, 0.8333, 0.1142], ["Si", 0.1667, 1.0, 0.1142], ["Si", 0.3333, 0.3333, 0.1142], ["Si", 0.5, 0.6667, 0.1142], ["Si", 0.5, 0.1667, 0.1142], ["Si", 0.6667, 0.5, 0.1142], ["Si", 0.8333, 0.8333, 0.1142], ["Si", 0.6667, 1.0, 0.1142], ["Si", 0.8333, 0.3333, 0.1142], ["Si", 0.0, 0.6667, 0.1142], ["Si", 0.0, 0.1667, 0.1142], ["C", 0.1667, 0.6667, 0.1285], ["C", 0.3333, 0.0, 0.1285], ["C", 0.1667, 0.1667, 0.1285], ["C", 0.3333, 0.5, 0.1285], ["C", 0.5, 0.8333, 0.1285], ["C", 0.5, 0.3333, 0.1285], ["C", 0.6667, 0.6667, 0.1285], ["C", 0.8333, 0.0, 0.1285], ["C", 0.6667, 0.1667, 0.1285], ["C", 0.8333, 0.5, 0.1285], ["C", 0.0, 0.8333, 0.1285], ["C", 0.0, 0.3333, 0.1285], ["Si", 0.1667, 0.6667, 0.1713], ["Si", 0.3333, 0.0, 0.1713], ["Si", 0.1667, 0.1667, 0.1713], ["Si", 0.3333, 0.5, 0.1713], ["Si", 0.5, 0.8333, 0.1713], ["Si", 0.5, 0.3333, 0.1713], ["Si", 0.6667, 0.6667, 0.1713], ["Si", 0.8333, 0.0, 0.1713], ["Si", 0.6667, 0.1667, 0.1713], ["Si", 0.8333, 0.5, 0.1713], ["Si", 0.0, 0.8333, 0.1713], ["Si", 0.0, 0.3333, 0.1713], ["C", 1.0, 0.5, 0.1854], ["C", 0.1667, 0.8333, 0.1854], ["C", 0.0, 0.0, 0.1854], ["C", 0.1667, 0.3333, 0.1854], ["C", 0.3333, 0.6667, 0.1854], ["C", 0.3333, 0.1667, 0.1854], ["C", 0.5, 0.5, 0.1854], ["C", 0.6667, 0.8333, 0.1854], ["C", 0.5, 1.0, 0.1854], ["C", 0.6667, 0.3333, 0.1854], ["C", 0.8333, 0.6667, 0.1854], ["C", 0.8333, 0.1667, 0.1854], ["Si", 1.0, 0.5, 0.2283], ["Si", 0.1667, 0.8333, 0.2283], ["Si", 0.0, 0.0, 0.2283], ["Si", 0.1667, 0.3333, 0.2283], ["Si", 0.3333, 0.6667, 0.2283], ["Si", 0.3333, 0.1667, 0.2283], ["Si", 0.5, 0.5, 0.2283], ["Si", 0.6667, 0.8333, 0.2283], ["Si", 0.5, 1.0, 0.2283], ["Si", 0.6667, 0.3333, 0.2283], ["Si", 0.8333, 0.6667, 0.2283], ["Si", 0.8333, 0.1667, 0.2283], ["C", 0.1667, 0.6667, 0.2426], ["C", 0.3333, 0.0, 0.2426], ["C", 0.1667, 0.1667, 0.2426], ["C", 0.3333, 0.5, 0.2426], ["C", 0.5, 0.8333, 0.2426], ["C", 0.5, 0.3333, 0.2426], ["C", 0.6667, 0.6667, 0.2426], ["C", 0.8333, 0.0, 0.2426], ["C", 0.6667, 0.1667, 0.2426], ["C", 0.8333, 0.5, 0.2426], ["C", 0.0, 0.8333, 0.2426], ["C", 0.0, 0.3333, 0.2426], ["H", 0.1667, 0.6667, 0.2669], ["H", 0.3333, 0.0, 0.2669], ["H", 0.1667, 0.1667, 0.2669], ["H", 0.3333, 0.5, 0.2669], ["H", 0.5, 0.8333, 0.2669], ["H", 0.5, 0.3333, 0.2669], ["H", 0.6667, 0.6667, 0.2669], ["H", 0.8333, 0.0, 0.2669], ["H", 0.6667, 0.1667, 0.2669], ["H", 0.8333, 0.5, 0.2669], ["H", 0.0, 0.8333, 0.2669], ["H", 0.0, 0.3333, 0.2669], ["Mg", 0.5825, 0.5549, 0.8908], ["O", 0.4201, 0.1922, 0.8229], ["O", 0.6727, 0.3386, 0.6583], ["O", 0.8461, 0.6691, 0.6583], ["Hf", 0.8956, 0.7332, 0.8721], ["O", 0.4913, 0.5264, 0.6602], ["O", 0.9605, 0.3981, 0.7631], ["O", 0.8373, 0.8717, 0.8163], ["Hf", 0.1517, 0.6629, 0.9342], ["Hf", 0.8035, 0.4987, 0.692], ["Hf", 0.6238, 0.3581, 0.8162], ["O", 0.7735, 0.695, 0.7744], ["O", 0.9413, 0.1249, 0.7775], ["Hf", 0.5062, 0.8098, 0.9343], ["Hf", 0.3836, 0.5768, 0.787], ["O", 0.7095, 0.266, 0.8401], ["O", 0.6046, 0.3722, 0.711], ["O", 0.0499, 0.7479, 0.9066], ["Mg", 0.6541, 0.9669, 0.6844], ["O", 0.5959, 0.9678, 0.9001], ["O", 0.3061, 0.6891, 0.766], ["O", 0.6535, 0.8219, 0.9622], ["O", 0.4885, 0.6693, 0.9017], ["O", 0.957, 0.9228, 0.8918], ["Hf", 0.1012, 0.5881, 0.7482], ["O", 0.0071, 0.4789, 0.9127], ["O", 0.0715, 0.8151, 0.8412], ["O", 0.4756, 0.5503, 0.7414], ["O", 0.3064, 0.0494, 0.8695], ["O", 0.4994, 0.9787, 0.9619], ["O", 0.4749, 0.4821, 0.9622], ["O", 0.7699, 0.5692, 0.8995], ["Hf", 0.3619, 0.2546, 0.866], ["O", 0.0054, 0.6334, 0.7115], ["O", 0.368, 0.9697, 0.7782], ["O", 0.6094, 0.3187, 0.7725], ["O", 0.8233, 0.1548, 0.6589], ["O", 0.1963, 0.5437, 0.7106], ["O", 0.453, 0.6555, 0.8301], ["Hf", 0.4835, 0.9052, 0.7497], ["Mg", 0.9835, 0.328, 0.68], ["Hf", 0.7629, 0.0096, 0.8061], ["Hf", 0.4709, 0.3463, 0.7471], ["O", 0.84, 0.3388, 0.7081], ["O", 0.3405, 0.1678, 0.6609], ["O", 0.8259, 0.1778, 0.9622], ["Mg", 0.646, 0.1495, 0.942], ["O", 0.3331, 0.1651, 0.9628], ["O", 0.7867, 0.9234, 0.7167], ["O", 0.3261, 0.6665, 0.6597], ["Mg", 0.9907, 0.2985, 0.9359], ["O", 0.4684, 0.3526, 0.9051], ["O", 0.8922, 0.1384, 0.8415], ["Hf", 0.8536, 0.212, 0.7414], ["O", 0.1515, 0.8162, 0.9624], ["O", 0.5079, 0.771, 0.7149], ["O", 0.2686, 0.1983, 0.7632], ["Hf", 0.9532, 0.7712, 0.7993], ["O", 0.5915, 0.8033, 0.779], ["Hf", 0.1352, 0.1961, 0.7951], ["Hf", 0.7378, 0.151, 0.8726], ["O", 0.7032, 0.7276, 0.8642], ["O", 0.0158, 0.0139, 0.658], ["O", 0.2021, 0.4026, 0.7918], ["O", 0.6228, 0.9644, 0.8415], ["O", 0.6805, 0.0694, 0.77], ["O", 0.2002, 0.243, 0.8983], ["Hf", 0.4738, 0.7951, 0.8656], ["O", 0.3236, 0.6725, 0.9618], ["O", 0.5126, 0.4835, 0.7929], ["O", 0.1583, 0.3239, 0.6596], ["O", 0.0718, 0.7455, 0.7676], ["O", 0.3713, 0.1338, 0.7215], ["Hf", 0.6487, 0.6575, 0.8217], ["O", 0.004, 0.5122, 0.6592], ["O", 0.1633, 0.3334, 0.9612], ["O", 0.9103, 0.1826, 0.8989], ["Hf", 0.0179, 0.1154, 0.8748], ["O", 0.7058, 0.8431, 0.659], ["Hf", 0.1625, 0.1748, 0.6924], ["O", 0.672, 0.332, 0.9628], ["Hf", 0.8179, 0.4649, 0.93], ["O", 0.5084, 0.0118, 0.6591], ["O", 0.1747, 0.1957, 0.8401], ["O", 0.003, 0.0003, 0.962], ["Hf", 0.187, 0.7119, 0.6856], ["O", 0.0716, 0.9683, 0.7142], ["Hf", 0.3284, 0.3131, 0.9387], ["Mg", 0.9902, 0.8442, 0.9395], ["O", 0.3243, 0.3517, 0.7089], ["O", 0.5951, 0.0656, 0.716], ["Hf", 0.3871, 0.5566, 0.6959], ["O", 0.2837, 0.8483, 0.7219], ["O", 0.8421, 0.6508, 0.9605], ["O", 0.3301, 0.8344, 0.8442], ["O", 0.7652, 0.663, 0.7119], ["Hf", 0.6729, 0.7397, 0.7416], ["Hf", 0.2914, 0.9771, 0.8221], ["Hf", 0.8762, 0.8492, 0.6869], ["O", 0.8073, 0.5954, 0.8269], ["Hf", 0.2141, 0.9749, 0.748], ["O", 0.7177, 0.2732, 0.9067], ["Hf", 0.5171, 0.1722, 0.6889], ["Mg", 0.219, 0.8489, 0.8799], ["O", 0.01, 0.2095, 0.713], ["O", 0.5378, 0.4456, 0.8491], ["O", 0.3177, 0.7697, 0.9044], ["O", 0.1269, 0.981, 0.7935], ["O", 0.9953, 0.5027, 0.9648], ["O", 0.166, 0.8388, 0.657]]}, "definitions": "The barrier for holes is the channel's valence edge less the insulator's, and that for electrons is the insulator's conduction edge less the channel's. By our own rule, the glass's valence edge passes over one filled level for every 20 anions, which in oxides usually puts it 0.2 to 0.7 eV under the highest, and with nitrogen can put it further. Its conduction edge passes over up to as many empty levels that are spread over fewer than ten atoms.", "run_times": ["r²SCAN and HSE06 on the channel's crystal (8 atoms): 8 s on 16 vCPUs (Intel Xeon).", "melt, quench and vibrations of the glass with PET-MAD, 6 runs (98 atoms): 1,162 to 2,651 s each on 4 vCPUs (AMD EPYC, Intel Xeon).", "r²SCAN relaxation of the glass in the DFT code, 6 runs (98 atoms): 187 to 298 s each on 16 vCPUs (AMD EPYC).", "levels of the glass in the DFT code, once with HSE06 and twice with dielectric-dependent PBE0, 6 runs (98 atoms): 358 to 426 s each on 16 vCPUs (AMD EPYC).", "melt and quench of the insulator on the channel with PET-MAD, 10 runs (278 atoms): 808 to 1,559 s each on 16 vCPUs (AMD EPYC, Intel Xeon).", "r²SCAN relaxation of the stack in the DFT code, 10 runs (374 atoms): 238 to 761 s each on 16 vCPUs (AMD EPYC, Intel Xeon)."]}